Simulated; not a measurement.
{"formula": "MnSc2TeO8", "space_group": "Cmmm", "property": "band gap and magnetic moments under pressure", "method": {"name": "r²SCAN+U (U = 1.7 eV on Mn), from cells of slightly less and more volume with the shape and atoms relaxed, at 0 K", "program": "dft", "known_error": "In our tests of r²SCAN on nine mostly stiff crystals without moments, the gap's dE/d ln V was on average 1.0 eV from the measured one and its dE/dP 7 meV per GPa, though a soft crystal's error per GPa can be many times that, and those tests say nothing of a magnet's slopes."}, "notes": ["The slopes leave out spin–orbit coupling, which can change them.", "The remaining notes are on the crystal's structure and ground state.", "In our tests on oxides, the gap in r²SCAN with a U missed measured ones by 0.5 eV on average, and was about as often too wide as too narrow.", "r²SCAN+U can choose the wrong magnetic order, or give one to a crystal that really has none."], "structure": {"cell": {"a": 6.496, "b": 6.805, "c": 6.109}, "sites": [["Mn", "2a", 0, 0, 0], ["Sc", "4l", 0, 0.5, 0.2407], ["Te", "2d", 0, 0, 0.5], ["O", "4g", 0.2872, 0, 0], ["O", "4h", 0.2918, 0, 0.5], ["O", "8n", 0, 0.1818, 0.2528]], "relaxed_in": "r²SCAN+U (U = 1.7 eV on Mn)", "starting_structure": "a calculated one from the Alexandria database"}, "values": {"gap_slope_with_pressure_meV_per_GPa": 23.7, "gap_slope_with_log_volume_eV": -4.3, "least_direct_gap_slope_with_log_volume_eV": -4.56, "log_moment_slope_with_log_volume": 0.63, "hydrostatic_bulk_modulus_GPa": 182}, "ground_state": {"method": "r²SCAN+U", "program": "dft", "energy_above_hull_meV_per_atom": 66, "band_gap_eV": 1.13, "band_gap_with_spin_orbit_eV": 1.13, "magnetic_order": "antiferromagnetic"}, "notes_on_the_results": {"notes": ["With 2% less and more volume (steps of 0.02 in ln V), and the shape and atoms relaxed, in the same magnetic order, the pressure changes by +3.84 and −3.43 GPa, which is a bulk modulus of 182 GPa. Each 1% of volume changes a by 0.27%, b by 0.50% and c by 0.23%.", "The r²SCAN+U gap changes by +88 meV when squeezed and by −84 meV when stretched, so dE/d ln V is −4.30 eV and dE/dP is 23.7 meV per GPa.", "The least direct gap changes by +93 meV when squeezed and by −90 meV when stretched, so its dE/d ln V is −4.56 eV and its dE/dP is 25.1 meV per GPa.", "The integral of the spin density's size, which is 0.30 μB per atom, changes by −1.21% when squeezed and by +1.33% when stretched, so d ln m/d ln V is 0.63."]}, "run_times": {"this_property": ["r²SCAN+U relaxation in a fixed cell, 7 runs (24 atoms, 144 k-points, spin-polarised): from 29 s (1 step) to 2.1 min (4 steps) on 16 vCPUs, summing to 6.4 min.", "r²SCAN+U single point with band energies, 3 runs (24 atoms, 144 k-points, bands at 57 k-points, spin-polarised): 28 to 32 s each on 16 vCPUs (AMD EPYC), summing to 91 s.", "Together these used 2.1 vCPU-hours."]}}